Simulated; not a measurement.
{"formula": "Ba4Cu2O7", "space_group": "P2_1/c", "property": "band gap under pressure", "method": {"name": "r²SCAN, from cells of slightly less and more volume with the shape and atoms relaxed, at 0 K", "program": "dft", "known_error": "In our tests of r²SCAN on nine mostly stiff crystals without moments, the gap's dE/d ln V was on average 1.0 eV from the measured one and its dE/dP 7 meV per GPa, though a soft crystal's error per GPa can be many times that."}, "notes": ["The remaining notes are on the crystal's structure and ground state.", "In our tests on oxides and fluorides of Cu or Ag that is beyond divalent, the gap in r²SCAN was typically 45 to 65% narrower than HSE06's, which may itself be too wide."], "caution": "Some of these results are doubtful; see the notes after them.", "values": {"gap_slope_with_pressure_meV_per_GPa": 7.9, "gap_slope_with_log_volume_eV": -0.7, "least_direct_gap_slope_with_log_volume_eV": -1.04, "hydrostatic_bulk_modulus_GPa": 88.8}, "structure": {"cell": {"a": 7.016, "b": 5.73, "c": 11.353, "beta": 113.91}, "sites": [["Ba", "4e", 0.2869, 0.2407, 0.9387], ["Ba", "4e", 0.2871, 0.7361, 0.7051], ["Cu", "4e", 0.0002, 0.7451, 0.3838], ["O", "2a", 0, 0, 0], ["O", "4e", -0.0001, 0.0201, 0.7232], ["O", "4e", 0.2938, 0.2399, 0.6851], ["O", "4e", 0.2943, 0.743, 0.9616]], "relaxed_in": "r²SCAN", "starting_structure": "a guess, made by putting other elements into another crystal's structure, and relaxing or resizing it with learned potentials"}, "ground_state": {"method": "r²SCAN", "program": "dft", "energy_above_hull_meV_per_atom": 0, "band_gap_eV": 1.05, "magnetic_order": "none"}, "notes_on_the_results": {"notes": ["With 2% less and more volume (steps of 0.02 in ln V), and the shape and atoms relaxed, the pressure changes by +1.87 and −1.68 GPa, which is a bulk modulus of 88.8 GPa. Each 1% of volume changes a by 0.26%, b by 0.41% and c by 0.35%, and the angles too.", "The r²SCAN gap changes by +14 meV when squeezed and by −14 meV when stretched, so dE/d ln V is −0.70 eV and dE/dP is 7.9 meV per GPa.", "The least direct gap changes by +21 meV when squeezed and by −21 meV when stretched, so its dE/d ln V is −1.04 eV and its dE/dP is 11.8 meV per GPa.", "A slope of under 1 eV in the volume is within the method's error, so even its sign is unsure."]}, "run_times": {"this_property": ["r²SCAN relaxation in a fixed cell, 7 runs (26 atoms, 96 k-points): from 23 s (3 steps) to 38 s (4 steps) on 16 vCPUs, summing to 3.5 min.", "r²SCAN single point with band energies, 3 runs (26 atoms, 24 k-points): from 13 s (bands at 34 k-points) to 21 s (bands at 67 k-points) on 16 vCPUs (AMD EPYC), summing to 48 s.", "Together these used 69 vCPU-minutes."]}}